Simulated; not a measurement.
{"formula": "SrCuPu2N4", "space_group": "Cmcm", "property": "plasma frequency and Fermi velocity", "method": {"name": "r²SCAN", "program": "The DFT code and BoltzTraP2 26.3.1", "known_error": "In our tests on 28 metals, its plasma frequencies missed the measured ones by 13% in the median and were mostly too high, most of all in the magnets Fe and FeSn, at 1.7 and 2.6 times the measured."}, "notes": ["BoltzTraP2 interpolated the bands from 420 irreducible k-points. The sums over the Fermi surface are at 300 K, without spin–orbit coupling. The plasma frequency is Drude's, unscreened. All electrons are taken to have one mean free path λ, which isn't calculated. Correlations that make electrons heavier are left out.", "In reality an actinide's 5f bands are much changed by spin–orbit coupling and by correlation, which are left out, so these figures are only a rough guide wherever those bands reach the Fermi level.", "These are the figures of the magnetic order that is given, and can change much with that order.", "The remaining notes are on the crystal's structure and ground state.", "A partly filled 5f shell has several states in r²SCAN, and a calculation can end in one that is up to 0.1 eV per atom above the lowest, with another gap and another ranking of the magnetic orders. In our tests, r²SCAN's volumes for metals with moments on plutonium ran from 6% too small to 10% too large.", "The ground state's moments on plutonium are the spins alone, without the orbital moments that spin–orbit coupling brings. The real moments on plutonium, and their order, may be quite different, and in many such metals they vanish.", "DFT can miss strong correlation in the 5f bands of plutonium, so the real states at the Fermi level may be quite different.", "r²SCAN can give a metal moments that are too large, or that the real one lacks, and can choose the wrong order."], "caution": "The crystal's structure or ground state is in some doubt; see the notes after the results.", "structure": {"cell": {"a": 3.51, "b": 11.539, "c": 11.497}, "sites": [["Sr", "4c", 0, 0.0959, 0.25], ["Cu", "4c", 0, 0.8248, 0.25], ["Pu", "8f", 0, 0.3683, 0.0577], ["N", "4a", 0, 0, 0], ["N", "4c", 0, 0.4256, 0.25], ["N", "8f", 0, 0.2586, 0.6026]], "relaxed_in": "r²SCAN", "starting_structure": "a calculated one from the Alexandria database"}, "values": {"plasma_frequency_eV": 1.28, "rms_fermi_velocity_1e5_m_per_s": 1.38, "resistivity_times_mean_free_path_1e-16_ohm_m2": 46.1, "lowest_plasma_frequency_eV": 1.14, "highest_plasma_frequency_eV": 1.38, "resistivity_times_mean_free_path_along_best_axis_1e-16_ohm_m2": 39.0, "resistivity_times_mean_free_path_along_worst_axis_1e-16_ohm_m2": 57.1, "spin_polarisation_of_current_percent": 100}, "ground_state": {"method": "r²SCAN", "program": "dft", "energy_above_hull_meV_per_atom": 3, "magnetic_order": "ferromagnetic", "kind_of_order_is_decided_in_this_method": false}, "notes_on_the_results": {"notes": ["The plasma frequency is 1.38 eV along b, 1.32 along c and 1.14 along a, with a root mean square of 1.28.", "The resistivity times λ is 39.0 × 10⁻¹⁶ Ω m² along b, 45.4 along c and 57.1 along a, with a harmonic mean of 46.1.", "The mean plasma frequency is 1.28 eV for the majority spin and 0.00 eV for the minority spin, which add in squares. In these sums the two spins have 0.48 and 0.00 states per eV and atom. With one relaxation time, the current's spin polarisation is 100%, in favour of the majority spin.", "The remaining notes are on the crystal's structure and ground state.", "The magnetic order is undecided, since the lowest states are too close to rank with confidence.", "Spin–orbit coupling takes the ground state's density of states at the Fermi level from 0.47 to 0.33 per eV per atom."]}, "run_times": {"this_property": ["r²SCAN single point with band energies, 6 runs (16 atoms, 480 k-points, spin-polarised): from 4.2 min (bands at 210 k-points) to 5.1 min (bands at 320 k-points) on 16 vCPUs (Intel Xeon), summing to 28 min.", "BoltzTraP2, band interpolation and Boltzmann transport, 3 runs (16 atoms): from 3 s (11 bands, 68 irreducible k-points) to 5 s (11 bands, 420 irreducible k-points) on 4 vCPUs (AMD EPYC), summing to 12 s.", "Together these used 7.4 vCPU-hours."]}}